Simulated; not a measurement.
{"material": "amorphous Zr₀.₈Ba₀.₂O₁.₁N₀.₄₇ on GaN", "family": "amorphous insulators on GaN and silicon carbide", "design": {"channel": "GaN", "host": "Zr", "guest": "Ba", "share": 0.2, "nitrogen": 0.3}, "what": "one periodic stack of amorphous Zr₀.₈Ba₀.₂O₁.₁N₀.₄₇ and GaN(0001), with two interfaces", "formula": "Ba8Ga120Zr33H18N142O50", "method": "Quenched from the melt with the learned potential PET-MAD, and partly relaxed in r²SCAN with the channel's inner planes held. The barriers use this stack's line-up, HSE06 edges for the channel, and dielectric-dependent PBE0 edges for the vibrating glass. The channel is two mirrored halves, whose backs are capped with hydrogen and face each other across a gap.", "check_against_measurements": {"summary": "Barriers for holes were compared with 18 photoemission values from three groups, mostly of simple oxides on GaN. A change of insulator within one group's values was 0.63 eV off, against 1.03 eV for predicting no change, but among the metal oxides alone it was hardly better than predicting no change. Barriers for electrons failed the same check (1.6 eV off, no better than no change), and oxynitrides, the interface's own dipole and the other properties are unchecked.", "properties": {"barrier for holes": {"bar": "missed, with an error in a change of 0.63 eV, where 0.5 was allowed and predicting no change gives 1.03", "least_change_taken_as_resolved": "0.65 eV"}}, "failed": {"barrier for electrons": "an error in a change of 1.63 eV, against a bar of 0.50 and 1.60 for predicting no change"}}, "known_limit": "Against 12 measured cases on GaN and SiC, ten of this method's conduction edges were within about 0.8 eV, as often high as low. MgO's was about 3 eV too low, and that of an oxide of Al and Ti 1.5 eV too high. So a change in the barrier for electrons between insulators was no better than predicting none.", "caveats": ["By our own rule, a cell is partly crystallised if its cations' strongest Bragg peak is over half a perfect crystal's. Glassy ones have 0.15 to 0.4 of it, and some lie between.", "The hybrid's gaps of these glasses can miss those of real films by about 2 eV either way. Silica's is 9.9 eV against a measured 8.9 (Afanas'ev and Stesmans, 2000), and MgO's barriers on GaN are 2.3 eV for holes and 0.1 for electrons, against a measured 1.2 and 2.8 (Supardan and colleagues, 2019)."], "against_photoemission": "This very pair wasn't compared. In the check's ZrO₂ on GaN, the insulator's conduction edge over the channel's valence edge is 0.32 eV below one group's measured value, and the barrier for holes is 0.75 eV above one group's measured value. Nitrogen moves the valence edge, and this design may miss by another amount.", "quench_ps": 13.8, "partly_crystallised": false, "strongest_bragg_peak_of_the_cations": 0.18, "barriers_ev": {"electrons": 1.049, "holes": -0.099}, "r2scan_gap_at_one_k_point_ev": 1.856, "largest_force_left_ev_angstrom": 0.375, "structure_from_learned_potential": {"lattice_angstrom": [[9.567, 5.524, 0.0], [-9.567, 5.524, 0.0], [0.0, 0.0, 47.4]], "sites_fractional": [["Ga", 0.9919, 0.5038, 0.592], ["Ga", 0.1628, 0.8352, 0.5925], ["Ga", 0.9958, 0.0008, 0.5836], ["Ga", 0.1558, 0.3324, 0.5921], ["Ga", 0.3297, 0.6711, 0.5927], ["Ga", 0.3332, 0.1677, 0.5892], ["Ga", 0.491, 0.4985, 0.591], ["Ga", 0.6594, 0.8343, 0.5956], ["Ga", 0.4935, 0.0024, 0.5939], ["Ga", 0.6625, 0.336, 0.5914], ["Ga", 0.8205, 0.6646, 0.5926], ["Ga", 0.8282, 0.1703, 0.5925], ["N", 0.1614, 0.6684, 0.5787], ["N", 0.3276, 0.9986, 0.5777], ["N", 0.1637, 0.1687, 0.5775], ["N", 0.3239, 0.4999, 0.5791], ["N", 0.497, 0.8373, 0.5793], ["N", 0.4975, 0.3365, 0.5774], ["N", 0.6577, 0.6683, 0.5787], ["N", 0.8278, 0.0011, 0.5793], ["N", 0.6611, 0.1674, 0.5786], ["N", 0.8273, 0.5035, 0.5779], ["N", 0.9924, 0.8306, 0.5792], ["N", 0.9934, 0.3367, 0.5788], ["Ga", 0.1664, 0.6666, 0.5375], ["Ga", 0.3334, 0.9991, 0.5369], ["Ga", 0.1683, 0.1689, 0.5358], ["Ga", 0.3323, 0.5007, 0.5374], ["Ga", 0.4998, 0.834, 0.538], ["Ga", 0.5009, 0.3346, 0.5365], ["Ga", 0.6656, 0.6673, 0.5376], ["Ga", 0.8294, 0.9996, 0.5367], ["Ga", 0.6652, 0.1664, 0.5375], ["Ga", 0.8326, 0.5002, 0.537], ["Ga", 0.9993, 0.8304, 0.5365], ["Ga", 0.999, 0.334, 0.5373], ["N", 0.0, 0.5, 0.5236], ["N", 0.1667, 0.8333, 0.5236], ["N", 0.0, 0.0, 0.5236], ["N", 0.1667, 0.3333, 0.5236], ["N", 0.3333, 0.6667, 0.5236], ["N", 0.3333, 0.1667, 0.5236], ["N", 0.5, 0.5, 0.5236], ["N", 0.6667, 0.8333, 0.5236], ["N", 0.5, 0.0, 0.5236], ["N", 0.6667, 0.3333, 0.5236], ["N", 0.8333, 0.6667, 0.5236], ["N", 0.8333, 0.1667, 0.5236], ["Ga", 0.0, 0.5, 0.4823], ["Ga", 0.1667, 0.8333, 0.4823], ["Ga", 0.0, 0.0, 0.4823], ["Ga", 0.1667, 0.3333, 0.4823], ["Ga", 0.3333, 0.6667, 0.4823], ["Ga", 0.3333, 0.1667, 0.4823], ["Ga", 0.5, 0.5, 0.4823], ["Ga", 0.6667, 0.8333, 0.4823], ["Ga", 0.5, 0.0, 0.4823], ["Ga", 0.6667, 0.3333, 0.4823], ["Ga", 0.8333, 0.6667, 0.4823], ["Ga", 0.8333, 0.1667, 0.4823], ["N", 0.1667, 0.6667, 0.4688], ["N", 0.3333, 1.0, 0.4688], ["N", 0.1667, 0.1667, 0.4688], ["N", 0.3333, 0.5, 0.4688], ["N", 0.5, 0.8333, 0.4688], ["N", 0.5, 0.3333, 0.4688], ["N", 0.6667, 0.6667, 0.4688], ["N", 0.8333, 1.0, 0.4688], ["N", 0.6667, 0.1667, 0.4688], ["N", 0.8333, 0.5, 0.4688], ["N", 0.0, 0.8333, 0.4688], ["N", 1.0, 0.3333, 0.4688], ["Ga", 0.1667, 0.6667, 0.4276], ["Ga", 0.3333, 1.0, 0.4276], ["Ga", 0.1667, 0.1667, 0.4276], ["Ga", 0.3333, 0.5, 0.4276], ["Ga", 0.5, 0.8333, 0.4276], ["Ga", 0.5, 0.3333, 0.4276], ["Ga", 0.6667, 0.6667, 0.4276], ["Ga", 0.8333, 1.0, 0.4276], ["Ga", 0.6667, 0.1667, 0.4276], ["Ga", 0.8333, 0.5, 0.4276], ["Ga", 0.0, 0.8333, 0.4276], ["Ga", 1.0, 0.3333, 0.4276], ["N", 0.0, 0.5, 0.414], ["N", 0.1667, 0.8333, 0.414], ["N", 0.0, 0.0, 0.414], ["N", 0.1667, 0.3333, 0.414], ["N", 0.3333, 0.6667, 0.414], ["N", 0.3333, 0.1667, 0.414], ["N", 0.5, 0.5, 0.414], ["N", 0.6667, 0.8333, 0.414], ["N", 0.5, 0.0, 0.414], ["N", 0.6667, 0.3333, 0.414], ["N", 0.8333, 0.6667, 0.414], ["N", 0.8333, 0.1667, 0.414], ["Ga", 0.0, 0.5, 0.3728], ["Ga", 0.1667, 0.8333, 0.3728], ["Ga", 0.0, 0.0, 0.3728], ["Ga", 0.1667, 0.3333, 0.3728], ["Ga", 0.3333, 0.6667, 0.3728], ["Ga", 0.3333, 0.1667, 0.3728], ["Ga", 0.5, 0.5, 0.3728], ["Ga", 0.6667, 0.8333, 0.3728], ["Ga", 0.5, 0.0, 0.3728], ["Ga", 0.6667, 0.3333, 0.3728], ["Ga", 0.8333, 0.6667, 0.3728], ["Ga", 0.8333, 0.1667, 0.3728], ["N", 0.1667, 0.6667, 0.3593], ["N", 0.3333, 1.0, 0.3593], ["N", 0.1667, 0.1667, 0.3593], ["N", 0.3333, 0.5, 0.3593], ["N", 0.5, 0.8333, 0.3593], ["N", 0.5, 0.3333, 0.3593], ["N", 0.6667, 0.6667, 0.3593], ["N", 0.8333, 1.0, 0.3593], ["N", 0.6667, 0.1667, 0.3593], ["N", 0.8333, 0.5, 0.3593], ["N", 0.0, 0.8333, 0.3593], ["N", 1.0, 0.3333, 0.3593], ["H", 0.3333, 1.0, 0.3377], ["H", 0.1667, 0.1667, 0.3377], ["H", 0.3333, 0.5, 0.3377], ["H", 0.5, 0.8333, 0.3377], ["H", 0.6667, 0.6667, 0.3377], ["H", 0.6667, 0.1667, 0.3377], ["H", 0.8333, 0.5, 0.3377], ["H", 0.0, 0.8333, 0.3377], ["H", 1.0, 0.3333, 0.3377], ["Ga", 0.018, 0.4997, 0.0014], ["Ga", 0.1652, 0.8338, 0.9998], ["Ga", 0.0005, 0.0021, 0.9981], ["Ga", 0.1686, 0.3596, 0.0002], ["Ga", 0.3172, 0.6514, 0.0005], ["Ga", 0.3374, 0.1698, 0.0079], ["Ga", 0.5005, 0.4973, 0.9998], ["Ga", 0.6668, 0.8316, 0.9967], ["Ga", 0.5016, 0.9954, 0.9977], ["Ga", 0.6719, 0.3297, 0.0], ["Ga", 0.8355, 0.6656, 0.9973], ["Ga", 0.8337, 0.1661, 0.9999], ["N", 0.1674, 0.6743, 0.0157], ["N", 0.3348, 0.0004, 0.013], ["N", 0.1699, 0.1776, 0.0097], ["N", 0.3423, 0.5014, 0.0157], ["N", 0.494, 0.8241, 0.0115], ["N", 0.5057, 0.3348, 0.0145], ["N", 0.6681, 0.6655, 0.0122], ["N", 0.8338, 0.9984, 0.0127], ["N", 0.6644, 0.1608, 0.0135], ["N", 0.843, 0.5005, 0.0118], ["N", 0.0002, 0.836, 0.0124], ["N", 0.995, 0.3269, 0.0158], ["Ga", 0.167, 0.6677, 0.0559], ["Ga", 0.334, 0.9974, 0.0553], ["Ga", 0.1645, 0.168, 0.0548], ["Ga", 0.3352, 0.5006, 0.0558], ["Ga", 0.4997, 0.8315, 0.0535], ["Ga", 0.5031, 0.3363, 0.0559], ["Ga", 0.6673, 0.6674, 0.0537], ["Ga", 0.8326, 0.9993, 0.054], ["Ga", 0.6664, 0.1657, 0.0545], ["Ga", 0.8353, 0.5011, 0.0539], ["Ga", 0.9994, 0.8329, 0.054], ["Ga", 0.9984, 0.3321, 0.0559], ["N", 0.0, 0.5, 0.0683], ["N", 0.1667, 0.8333, 0.0683], ["N", 0.0, 0.0, 0.0683], ["N", 0.1667, 0.3333, 0.0683], ["N", 0.3333, 0.6667, 0.0683], ["N", 0.3333, 0.1667, 0.0683], ["N", 0.5, 0.5, 0.0683], ["N", 0.6667, 0.8333, 0.0683], ["N", 0.5, 0.0, 0.0683], ["N", 0.6667, 0.3333, 0.0683], ["N", 0.8333, 0.6667, 0.0683], ["N", 0.8333, 0.1667, 0.0683], ["Ga", 0.0, 0.5, 0.1096], ["Ga", 0.1667, 0.8333, 0.1096], ["Ga", 0.0, 0.0, 0.1096], ["Ga", 0.1667, 0.3333, 0.1096], ["Ga", 0.3333, 0.6667, 0.1096], ["Ga", 0.3333, 0.1667, 0.1096], ["Ga", 0.5, 0.5, 0.1096], ["Ga", 0.6667, 0.8333, 0.1096], ["Ga", 0.5, 0.0, 0.1096], ["Ga", 0.6667, 0.3333, 0.1096], ["Ga", 0.8333, 0.6667, 0.1096], ["Ga", 0.8333, 0.1667, 0.1096], ["N", 0.1667, 0.6667, 0.1231], ["N", 0.3333, 1.0, 0.1231], ["N", 0.1667, 0.1667, 0.1231], ["N", 0.3333, 0.5, 0.1231], ["N", 0.5, 0.8333, 0.1231], ["N", 0.5, 0.3333, 0.1231], ["N", 0.6667, 0.6667, 0.1231], ["N", 0.8333, 1.0, 0.1231], ["N", 0.6667, 0.1667, 0.1231], ["N", 0.8333, 0.5, 0.1231], ["N", 0.0, 0.8333, 0.1231], ["N", 1.0, 0.3333, 0.1231], ["Ga", 0.1667, 0.6667, 0.1644], ["Ga", 0.3333, 1.0, 0.1644], ["Ga", 0.1667, 0.1667, 0.1644], ["Ga", 0.3333, 0.5, 0.1644], ["Ga", 0.5, 0.8333, 0.1644], ["Ga", 0.5, 0.3333, 0.1644], ["Ga", 0.6667, 0.6667, 0.1644], ["Ga", 0.8333, 1.0, 0.1644], ["Ga", 0.6667, 0.1667, 0.1644], ["Ga", 0.8333, 0.5, 0.1644], ["Ga", 0.0, 0.8333, 0.1644], ["Ga", 1.0, 0.3333, 0.1644], ["N", 0.0, 0.5, 0.1779], ["N", 0.1667, 0.8333, 0.1779], ["N", 0.0, 0.0, 0.1779], ["N", 0.1667, 0.3333, 0.1779], ["N", 0.3333, 0.6667, 0.1779], ["N", 0.3333, 0.1667, 0.1779], ["N", 0.5, 0.5, 0.1779], ["N", 0.6667, 0.8333, 0.1779], ["N", 0.5, 0.0, 0.1779], ["N", 0.6667, 0.3333, 0.1779], ["N", 0.8333, 0.6667, 0.1779], ["N", 0.8333, 0.1667, 0.1779], ["Ga", 0.0, 0.5, 0.2192], ["Ga", 0.1667, 0.8333, 0.2192], ["Ga", 0.0, 0.0, 0.2192], ["Ga", 0.1667, 0.3333, 0.2192], ["Ga", 0.3333, 0.6667, 0.2192], ["Ga", 0.3333, 0.1667, 0.2192], ["Ga", 0.5, 0.5, 0.2192], ["Ga", 0.6667, 0.8333, 0.2192], ["Ga", 0.5, 0.0, 0.2192], ["Ga", 0.6667, 0.3333, 0.2192], ["Ga", 0.8333, 0.6667, 0.2192], ["Ga", 0.8333, 0.1667, 0.2192], ["N", 0.1667, 0.6667, 0.2327], ["N", 0.3333, 1.0, 0.2327], ["N", 0.1667, 0.1667, 0.2327], ["N", 0.3333, 0.5, 0.2327], ["N", 0.5, 0.8333, 0.2327], ["N", 0.5, 0.3333, 0.2327], ["N", 0.6667, 0.6667, 0.2327], ["N", 0.8333, 1.0, 0.2327], ["N", 0.6667, 0.1667, 0.2327], ["N", 0.8333, 0.5, 0.2327], ["N", 0.0, 0.8333, 0.2327], ["N", 1.0, 0.3333, 0.2327], ["H", 0.3333, 1.0, 0.2542], ["H", 0.1667, 0.1667, 0.2542], ["H", 0.3333, 0.5, 0.2542], ["H", 0.5, 0.8333, 0.2542], ["H", 0.6667, 0.6667, 0.2542], ["H", 0.6667, 0.1667, 0.2542], ["H", 0.8333, 0.5, 0.2542], ["H", 0.0, 0.8333, 0.2542], ["H", 1.0, 0.3333, 0.2542], ["O", 0.32, 0.6874, 0.6316], ["Zr", 0.4725, 0.1467, 0.8834], ["N", 0.6494, 0.8257, 0.6352], ["Zr", 0.8101, 0.5122, 0.657], ["O", 0.2252, 0.0231, 0.7378], ["Zr", 0.5021, 0.8564, 0.6605], ["O", 0.6532, 0.2401, 0.8002], ["O", 0.6891, 0.5608, 0.6842], ["N", 0.6864, 0.8564, 0.9566], ["O", 0.8412, 0.1833, 0.961], ["O", 0.3256, 0.556, 0.7908], ["O", 0.1972, 0.1069, 0.6739], ["Zr", 0.3264, 0.9032, 0.7213], ["O", 0.9427, 0.7631, 0.7838], ["O", 0.1634, 0.8453, 0.6316], ["O", 0.7305, 0.6005, 0.8495], ["Zr", 0.0112, 0.8569, 0.7482], ["Zr", 0.6712, 0.1736, 0.6534], ["O", 0.9479, 0.8091, 0.9014], ["O", 0.7851, 0.6485, 0.6314], ["N", 0.1729, 0.5041, 0.9721], ["Zr", 0.0161, 0.5461, 0.7174], ["N", 0.299, 0.8418, 0.68], ["O", 0.6622, 0.5784, 0.7721], ["O", 0.4933, 0.5732, 0.7363], ["Zr", 0.595, 0.3773, 0.8204], ["O", 0.5271, 0.3198, 0.8598], ["O", 0.3326, 0.46, 0.8793], ["Ba", 0.4474, 0.659, 0.9332], ["O", 0.4203, 0.8243, 0.784], ["O", 0.3032, 0.6981, 0.8387], ["N", 0.4375, 0.1214, 0.6942], ["O", 0.8222, 0.1697, 0.6313], ["Zr", 0.3129, 0.0151, 0.6567], ["Zr", 0.2894, 0.3015, 0.6509], ["Ba", 0.652, 0.8733, 0.7339], ["N", 0.3494, 0.1201, 0.9162], ["O", 0.708, 0.8555, 0.7984], ["O", 0.8783, 0.1144, 0.8444], ["Zr", 0.7169, 0.9886, 0.8707], ["N", 0.5302, 0.335, 0.7307], ["Ba", 0.9104, 0.0569, 0.668], ["Zr", 0.8481, 0.6191, 0.8831], ["O", 0.473, 0.4651, 0.9602], ["N", 0.8197, 0.9905, 0.9059], ["O", 0.9801, 0.6315, 0.6816], ["O", 0.6782, 0.347, 0.6304], ["Zr", 0.6628, 0.4879, 0.9405], ["O", 0.929, 0.1489, 0.7177], ["Zr", 0.3378, 0.9409, 0.9351], ["Zr", 0.6185, 0.2196, 0.718], ["Zr", 0.6846, 0.5424, 0.7298], ["O", 0.372, 0.7488, 0.7315], ["O", 0.9172, 0.235, 0.7835], ["Zr", 0.5276, 0.5714, 0.8668], ["O", 0.6541, 0.3335, 0.9623], ["O", 0.0112, 0.6154, 0.8699], ["O", 0.0164, 0.0071, 0.9584], ["Ba", 0.1499, 0.4205, 0.8365], ["O", 0.527, 0.052, 0.7479], ["N", 0.4259, 0.3004, 0.7958], ["N", 0.5556, 0.7749, 0.8641], ["N", 0.8211, 0.6636, 0.9572], ["Zr", 0.3934, 0.8374, 0.8702], ["N", 0.015, 0.0438, 0.7684], ["O", 0.0593, 0.5435, 0.7939], ["N", 0.3244, 0.3759, 0.6909], ["O", 0.9804, 0.531, 0.6305], ["O", 0.4616, 0.4778, 0.6306], ["Zr", 0.23, 0.6398, 0.7658], ["O", 0.1595, 0.542, 0.6859], ["Zr", 0.3358, 0.5539, 0.7071], ["O", 0.1772, 0.8269, 0.9607], ["O", 0.3269, 0.9785, 0.8622], ["Zr", 0.4908, 0.0315, 0.793], ["Ba", 0.2282, 0.2474, 0.9392], ["O", 0.1323, 0.2933, 0.6305], ["Zr", 0.2312, 0.136, 0.7851], ["N", 0.5347, 0.5747, 0.8196], ["Ba", 0.1025, 0.7592, 0.8242], ["Zr", 0.6028, 0.6402, 0.6549], ["Zr", 0.9139, 0.0393, 0.8068], ["Zr", 0.0407, 0.2419, 0.7494], ["O", 0.783, 0.4622, 0.9102], ["N", 0.641, 0.0287, 0.6845], ["N", 0.5754, 0.0323, 0.893], ["Zr", 0.3308, 0.2178, 0.7138], ["O", 0.8357, 0.7675, 0.7267], ["O", 0.256, 0.2878, 0.7534], ["N", 0.4866, 0.0194, 0.6338], ["O", 0.2982, 0.998, 0.7962], ["O", 0.3016, 0.773, 0.9089], ["Zr", 0.4917, 0.7482, 0.8164], ["Ba", 0.0763, 0.032, 0.8708], ["Zr", 0.8577, 0.8562, 0.936], ["O", 0.3419, 0.1763, 0.6278], ["O", 0.6313, 0.5974, 0.905], ["Zr", 0.444, 0.474, 0.7756], ["O", 0.7999, 0.509, 0.8079], ["N", 0.8224, 0.4413, 0.7415], ["Zr", 0.157, 0.6688, 0.655], ["N", 0.1232, 0.7346, 0.739], ["N", 0.5014, 0.6947, 0.6837], ["N", 0.1353, 0.4687, 0.7401], ["O", 0.1301, 0.1585, 0.8191], ["O", 0.5423, 0.9615, 0.8294], ["Ba", 0.0409, 0.584, 0.932], ["Zr", 0.7645, 0.6989, 0.8089], ["Zr", 0.6988, 0.0346, 0.9377], ["O", 0.9167, 0.8801, 0.8307], ["O", 0.7535, 0.3375, 0.6838], ["N", 0.5037, 0.9837, 0.9578], ["Zr", 0.858, 0.3991, 0.7823]]}, "structure_after_r2scan": {"lattice_angstrom": [[9.567, 5.524, 0.0], [-9.567, 5.524, 0.0], [0.0, 0.0, 47.4]], "sites_fractional": [["Ga", 0.9955, 0.5037, 0.592], ["Ga", 0.1661, 0.8354, 0.5933], ["Ga", 0.9983, 0.0006, 0.5841], ["Ga", 0.1584, 0.3313, 0.5927], ["Ga", 0.332, 0.6701, 0.5931], ["Ga", 0.3356, 0.1665, 0.5897], ["Ga", 0.4925, 0.4966, 0.5905], ["Ga", 0.6612, 0.8322, 0.5952], ["Ga", 0.4973, 0.0023, 0.5948], ["Ga", 0.6656, 0.3346, 0.592], ["Ga", 0.8236, 0.6634, 0.5925], ["Ga", 0.8305, 0.1694, 0.593], ["N", 0.1645, 0.6689, 0.5788], ["N", 0.3307, 0.9981, 0.5781], ["N", 0.1665, 0.1682, 0.5776], ["N", 0.3255, 0.4989, 0.579], ["N", 0.4987, 0.8363, 0.5793], ["N", 0.5002, 0.3348, 0.5776], ["N", 0.6599, 0.6662, 0.5785], ["N", 0.83, 0.0006, 0.5791], ["N", 0.664, 0.1669, 0.5787], ["N", 0.83, 0.5022, 0.5779], ["N", 0.9954, 0.8304, 0.5793], ["N", 0.9962, 0.3357, 0.579], ["Ga", 0.1668, 0.6669, 0.5378], ["Ga", 0.3338, 0.9989, 0.5374], ["Ga", 0.1686, 0.1689, 0.5362], ["Ga", 0.3321, 0.5006, 0.5376], ["Ga", 0.4997, 0.8342, 0.5383], ["Ga", 0.5013, 0.3342, 0.5368], ["Ga", 0.6658, 0.6671, 0.5376], ["Ga", 0.8299, 0.9998, 0.537], ["Ga", 0.6654, 0.1662, 0.5378], ["Ga", 0.8328, 0.4999, 0.5373], ["Ga", 0.9997, 0.8305, 0.5369], ["Ga", 0.9993, 0.3339, 0.5377], ["N", 0.0, 0.5, 0.5236], ["N", 0.1667, 0.8333, 0.5236], ["N", 0.0, 0.0, 0.5236], ["N", 0.1667, 0.3333, 0.5236], ["N", 0.3333, 0.6667, 0.5236], ["N", 0.3333, 0.1667, 0.5236], ["N", 0.5, 0.5, 0.5236], ["N", 0.6667, 0.8333, 0.5236], ["N", 0.5, 0.0, 0.5236], ["N", 0.6667, 0.3333, 0.5236], ["N", 0.8333, 0.6667, 0.5236], ["N", 0.8333, 0.1667, 0.5236], ["Ga", 0.0, 0.5, 0.4823], ["Ga", 0.1667, 0.8333, 0.4823], ["Ga", 0.0, 0.0, 0.4823], ["Ga", 0.1667, 0.3333, 0.4823], ["Ga", 0.3333, 0.6667, 0.4823], ["Ga", 0.3333, 0.1667, 0.4823], ["Ga", 0.5, 0.5, 0.4823], ["Ga", 0.6667, 0.8333, 0.4823], ["Ga", 0.5, 0.0, 0.4823], ["Ga", 0.6667, 0.3333, 0.4823], ["Ga", 0.8333, 0.6667, 0.4823], ["Ga", 0.8333, 0.1667, 0.4823], ["N", 0.1667, 0.6667, 0.4688], ["N", 0.3333, 1.0, 0.4688], ["N", 0.1667, 0.1667, 0.4688], ["N", 0.3333, 0.5, 0.4688], ["N", 0.5, 0.8333, 0.4688], ["N", 0.5, 0.3333, 0.4688], ["N", 0.6667, 0.6667, 0.4688], ["N", 0.8333, 1.0, 0.4688], ["N", 0.6667, 0.1667, 0.4688], ["N", 0.8333, 0.5, 0.4688], ["N", 0.0, 0.8333, 0.4688], ["N", 1.0, 0.3333, 0.4688], ["Ga", 0.1667, 0.6667, 0.4276], ["Ga", 0.3333, 1.0, 0.4276], ["Ga", 0.1667, 0.1667, 0.4276], ["Ga", 0.3333, 0.5, 0.4276], ["Ga", 0.5, 0.8333, 0.4276], ["Ga", 0.5, 0.3333, 0.4276], ["Ga", 0.6667, 0.6667, 0.4276], ["Ga", 0.8333, 1.0, 0.4276], ["Ga", 0.6667, 0.1667, 0.4276], ["Ga", 0.8333, 0.5, 0.4276], ["Ga", 0.0, 0.8333, 0.4276], ["Ga", 1.0, 0.3333, 0.4276], ["N", 0.0, 0.5, 0.414], ["N", 0.1667, 0.8333, 0.414], ["N", 0.0, 0.0, 0.414], ["N", 0.1667, 0.3333, 0.414], ["N", 0.3333, 0.6667, 0.414], ["N", 0.3333, 0.1667, 0.414], ["N", 0.5, 0.5, 0.414], ["N", 0.6667, 0.8333, 0.414], ["N", 0.5, 0.0, 0.414], ["N", 0.6667, 0.3333, 0.414], ["N", 0.8333, 0.6667, 0.414], ["N", 0.8333, 0.1667, 0.414], ["Ga", 0.0, 0.5, 0.3728], ["Ga", 0.1667, 0.8333, 0.3728], ["Ga", 0.0, 0.0, 0.3728], ["Ga", 0.1667, 0.3333, 0.3728], ["Ga", 0.3333, 0.6667, 0.3728], ["Ga", 0.3333, 0.1667, 0.3728], ["Ga", 0.5, 0.5, 0.3728], ["Ga", 0.6667, 0.8333, 0.3728], ["Ga", 0.5, 0.0, 0.3728], ["Ga", 0.6667, 0.3333, 0.3728], ["Ga", 0.8333, 0.6667, 0.3728], ["Ga", 0.8333, 0.1667, 0.3728], ["N", 0.1667, 0.6667, 0.3593], ["N", 0.3333, 1.0, 0.3593], ["N", 0.1667, 0.1667, 0.3593], ["N", 0.3333, 0.5, 0.3593], ["N", 0.5, 0.8333, 0.3593], ["N", 0.5, 0.3333, 0.3593], ["N", 0.6667, 0.6667, 0.3593], ["N", 0.8333, 1.0, 0.3593], ["N", 0.6667, 0.1667, 0.3593], ["N", 0.8333, 0.5, 0.3593], ["N", 0.0, 0.8333, 0.3593], ["N", 1.0, 0.3333, 0.3593], ["H", 0.3333, 1.0, 0.3377], ["H", 0.1667, 0.1667, 0.3377], ["H", 0.3333, 0.5, 0.3377], ["H", 0.5, 0.8333, 0.3377], ["H", 0.6667, 0.6667, 0.3377], ["H", 0.6667, 0.1667, 0.3377], ["H", 0.8333, 0.5, 0.3377], ["H", 0.0, 0.8333, 0.3377], ["H", 1.0, 0.3333, 0.3377], ["Ga", 0.02, 0.4997, 0.0008], ["Ga", 0.1677, 0.8345, 0.9995], ["Ga", 0.0036, 0.0039, 0.998], ["Ga", 0.1709, 0.3589, 0.9994], ["Ga", 0.3186, 0.6508, 1.0], ["Ga", 0.339, 0.1705, 0.0074], ["Ga", 0.5035, 0.4982, 0.9994], ["Ga", 0.6703, 0.8323, 0.9968], ["Ga", 0.5048, 0.9953, 0.9975], ["Ga", 0.6733, 0.3297, 0.0001], ["Ga", 0.8382, 0.6664, 0.9975], ["Ga", 0.8358, 0.1664, 0.9997], ["N", 0.1693, 0.6744, 0.0155], ["N", 0.3375, 0.0013, 0.0128], ["N", 0.1715, 0.178, 0.0105], ["N", 0.3444, 0.5012, 0.0154], ["N", 0.4963, 0.8237, 0.0116], ["N", 0.5075, 0.3354, 0.0144], ["N", 0.6704, 0.6656, 0.0124], ["N", 0.8366, 0.9994, 0.0129], ["N", 0.6668, 0.1613, 0.0136], ["N", 0.8447, 0.5003, 0.0119], ["N", 0.0033, 0.8375, 0.0125], ["N", 0.9976, 0.3276, 0.0156], ["Ga", 0.167, 0.6676, 0.0556], ["Ga", 0.3343, 0.9976, 0.0549], ["Ga", 0.1646, 0.1684, 0.0544], ["Ga", 0.3353, 0.5006, 0.0554], ["Ga", 0.4997, 0.8311, 0.0533], ["Ga", 0.503, 0.3363, 0.0556], ["Ga", 0.6673, 0.6674, 0.0536], ["Ga", 0.833, 0.9995, 0.0539], ["Ga", 0.6666, 0.1656, 0.0544], ["Ga", 0.8358, 0.501, 0.0537], ["Ga", 0.9998, 0.8332, 0.0538], ["Ga", 0.9987, 0.3322, 0.0557], ["N", 0.0, 0.5, 0.0683], ["N", 0.1667, 0.8333, 0.0683], ["N", 0.0, 0.0, 0.0683], ["N", 0.1667, 0.3333, 0.0683], ["N", 0.3333, 0.6667, 0.0683], ["N", 0.3333, 0.1667, 0.0683], ["N", 0.5, 0.5, 0.0683], ["N", 0.6667, 0.8333, 0.0683], ["N", 0.5, 0.0, 0.0683], ["N", 0.6667, 0.3333, 0.0683], ["N", 0.8333, 0.6667, 0.0683], ["N", 0.8333, 0.1667, 0.0683], ["Ga", 0.0, 0.5, 0.1096], ["Ga", 0.1667, 0.8333, 0.1096], ["Ga", 0.0, 0.0, 0.1096], ["Ga", 0.1667, 0.3333, 0.1096], ["Ga", 0.3333, 0.6667, 0.1096], ["Ga", 0.3333, 0.1667, 0.1096], ["Ga", 0.5, 0.5, 0.1096], ["Ga", 0.6667, 0.8333, 0.1096], ["Ga", 0.5, 0.0, 0.1096], ["Ga", 0.6667, 0.3333, 0.1096], ["Ga", 0.8333, 0.6667, 0.1096], ["Ga", 0.8333, 0.1667, 0.1096], ["N", 0.1667, 0.6667, 0.1231], ["N", 0.3333, 1.0, 0.1231], ["N", 0.1667, 0.1667, 0.1231], ["N", 0.3333, 0.5, 0.1231], ["N", 0.5, 0.8333, 0.1231], ["N", 0.5, 0.3333, 0.1231], ["N", 0.6667, 0.6667, 0.1231], ["N", 0.8333, 1.0, 0.1231], ["N", 0.6667, 0.1667, 0.1231], ["N", 0.8333, 0.5, 0.1231], ["N", 0.0, 0.8333, 0.1231], ["N", 1.0, 0.3333, 0.1231], ["Ga", 0.1667, 0.6667, 0.1644], ["Ga", 0.3333, 1.0, 0.1644], ["Ga", 0.1667, 0.1667, 0.1644], ["Ga", 0.3333, 0.5, 0.1644], ["Ga", 0.5, 0.8333, 0.1644], ["Ga", 0.5, 0.3333, 0.1644], ["Ga", 0.6667, 0.6667, 0.1644], ["Ga", 0.8333, 1.0, 0.1644], ["Ga", 0.6667, 0.1667, 0.1644], ["Ga", 0.8333, 0.5, 0.1644], ["Ga", 0.0, 0.8333, 0.1644], ["Ga", 1.0, 0.3333, 0.1644], ["N", 0.0, 0.5, 0.1779], ["N", 0.1667, 0.8333, 0.1779], ["N", 0.0, 0.0, 0.1779], ["N", 0.1667, 0.3333, 0.1779], ["N", 0.3333, 0.6667, 0.1779], ["N", 0.3333, 0.1667, 0.1779], ["N", 0.5, 0.5, 0.1779], ["N", 0.6667, 0.8333, 0.1779], ["N", 0.5, 0.0, 0.1779], ["N", 0.6667, 0.3333, 0.1779], ["N", 0.8333, 0.6667, 0.1779], ["N", 0.8333, 0.1667, 0.1779], ["Ga", 0.0, 0.5, 0.2192], ["Ga", 0.1667, 0.8333, 0.2192], ["Ga", 0.0, 0.0, 0.2192], ["Ga", 0.1667, 0.3333, 0.2192], ["Ga", 0.3333, 0.6667, 0.2192], ["Ga", 0.3333, 0.1667, 0.2192], ["Ga", 0.5, 0.5, 0.2192], ["Ga", 0.6667, 0.8333, 0.2192], ["Ga", 0.5, 0.0, 0.2192], ["Ga", 0.6667, 0.3333, 0.2192], ["Ga", 0.8333, 0.6667, 0.2192], ["Ga", 0.8333, 0.1667, 0.2192], ["N", 0.1667, 0.6667, 0.2327], ["N", 0.3333, 1.0, 0.2327], ["N", 0.1667, 0.1667, 0.2327], ["N", 0.3333, 0.5, 0.2327], ["N", 0.5, 0.8333, 0.2327], ["N", 0.5, 0.3333, 0.2327], ["N", 0.6667, 0.6667, 0.2327], ["N", 0.8333, 1.0, 0.2327], ["N", 0.6667, 0.1667, 0.2327], ["N", 0.8333, 0.5, 0.2327], ["N", 0.0, 0.8333, 0.2327], ["N", 1.0, 0.3333, 0.2327], ["H", 0.3333, 1.0, 0.2542], ["H", 0.1667, 0.1667, 0.2542], ["H", 0.3333, 0.5, 0.2542], ["H", 0.5, 0.8333, 0.2542], ["H", 0.6667, 0.6667, 0.2542], ["H", 0.6667, 0.1667, 0.2542], ["H", 0.8333, 0.5, 0.2542], ["H", 0.0, 0.8333, 0.2542], ["H", 1.0, 0.3333, 0.2542], ["O", 0.3241, 0.6822, 0.6319], ["Zr", 0.4797, 0.1406, 0.8831], ["N", 0.6539, 0.8222, 0.6345], ["Zr", 0.8191, 0.5093, 0.6567], ["O", 0.2323, 0.0158, 0.738], ["Zr", 0.5135, 0.8533, 0.661], ["O", 0.6663, 0.2245, 0.8051], ["O", 0.6957, 0.5579, 0.6821], ["N", 0.6942, 0.8559, 0.957], ["O", 0.8431, 0.1825, 0.961], ["O", 0.3369, 0.5499, 0.7907], ["O", 0.2082, 0.1108, 0.6753], ["Zr", 0.3345, 0.9022, 0.7214], ["O", 0.9469, 0.7522, 0.7823], ["O", 0.1693, 0.846, 0.6323], ["O", 0.7403, 0.5893, 0.849], ["Zr", 0.0139, 0.845, 0.747], ["Zr", 0.6795, 0.1703, 0.6551], ["O", 0.9553, 0.8077, 0.9022], ["O", 0.7922, 0.647, 0.631], ["N", 0.1756, 0.5039, 0.972], ["Zr", 0.0189, 0.5273, 0.7174], ["N", 0.308, 0.8404, 0.6802], ["O", 0.6661, 0.5829, 0.7697], ["O", 0.4795, 0.5717, 0.738], ["Zr", 0.6067, 0.3644, 0.8215], ["O", 0.5357, 0.3198, 0.8614], ["O", 0.343, 0.4421, 0.8829], ["Ba", 0.4618, 0.6622, 0.9311], ["O", 0.4283, 0.819, 0.7844], ["O", 0.3079, 0.6839, 0.8388], ["N", 0.4478, 0.1211, 0.6953], ["O", 0.8274, 0.1681, 0.6316], ["Zr", 0.3259, 0.017, 0.6579], ["Zr", 0.2965, 0.2998, 0.6512], ["Ba", 0.6676, 0.8958, 0.7336], ["N", 0.3594, 0.1166, 0.9161], ["O", 0.7132, 0.8464, 0.7995], ["O", 0.8876, 0.0984, 0.8451], ["Zr", 0.7199, 0.9774, 0.8705], ["N", 0.5458, 0.3491, 0.7314], ["Ba", 0.9209, 0.0522, 0.6668], ["Zr", 0.856, 0.6186, 0.8832], ["O", 0.4816, 0.4692, 0.9599], ["N", 0.8218, 0.983, 0.9063], ["O", 0.9866, 0.6239, 0.6822], ["O", 0.6849, 0.3433, 0.6307], ["Zr", 0.674, 0.4883, 0.9404], ["O", 0.9465, 0.1391, 0.7175], ["Zr", 0.3454, 0.9367, 0.9347], ["Zr", 0.6391, 0.2389, 0.7213], ["Zr", 0.6493, 0.5637, 0.7248], ["O", 0.3833, 0.7521, 0.7311], ["O", 0.932, 0.22, 0.7854], ["Zr", 0.5334, 0.5556, 0.8667], ["O", 0.6518, 0.3295, 0.9625], ["O", 0.022, 0.619, 0.8709], ["O", 0.0242, 0.0111, 0.9588], ["Ba", 0.1606, 0.4042, 0.8335], ["O", 0.54, 0.0584, 0.7495], ["N", 0.4397, 0.2847, 0.7958], ["N", 0.559, 0.761, 0.8649], ["N", 0.8284, 0.6642, 0.9578], ["Zr", 0.3971, 0.829, 0.8689], ["N", 0.0232, 0.0332, 0.7681], ["O", 0.0694, 0.5273, 0.7942], ["N", 0.3463, 0.3824, 0.6908], ["O", 0.9883, 0.5317, 0.6303], ["O", 0.4634, 0.4738, 0.6297], ["Zr", 0.242, 0.6335, 0.7648], ["O", 0.1629, 0.5324, 0.6844], ["Zr", 0.3372, 0.5527, 0.7055], ["O", 0.1851, 0.829, 0.9607], ["O", 0.3331, 0.9724, 0.8622], ["Zr", 0.4953, 0.0239, 0.7938], ["Ba", 0.254, 0.2644, 0.9332], ["O", 0.1372, 0.2885, 0.6309], ["Zr", 0.2391, 0.1238, 0.7846], ["N", 0.538, 0.5596, 0.82], ["Ba", 0.1055, 0.7437, 0.8226], ["Zr", 0.6084, 0.6358, 0.6535], ["Zr", 0.9209, 0.0267, 0.8063], ["Zr", 0.0516, 0.2345, 0.7495], ["O", 0.7968, 0.4631, 0.911], ["N", 0.6562, 0.0219, 0.6839], ["N", 0.5815, 0.0257, 0.893], ["Zr", 0.3413, 0.2154, 0.7137], ["O", 0.8338, 0.7643, 0.726], ["O", 0.2663, 0.2799, 0.754], ["N", 0.4955, 0.0179, 0.6347], ["O", 0.2995, 0.9825, 0.7964], ["O", 0.3108, 0.7703, 0.9087], ["Zr", 0.498, 0.7377, 0.8163], ["Ba", 0.0805, 0.022, 0.8694], ["Zr", 0.8691, 0.8595, 0.9365], ["O", 0.3444, 0.1722, 0.6281], ["O", 0.6422, 0.5911, 0.9045], ["Zr", 0.4542, 0.4621, 0.777], ["O", 0.8006, 0.4989, 0.8054], ["N", 0.8413, 0.3897, 0.743], ["Zr", 0.1629, 0.6704, 0.6554], ["N", 0.126, 0.7209, 0.7391], ["N", 0.5225, 0.6965, 0.6848], ["N", 0.1558, 0.4658, 0.7386], ["O", 0.1395, 0.1494, 0.8186], ["O", 0.5432, 0.9472, 0.8309], ["Ba", 0.0539, 0.5863, 0.9303], ["Zr", 0.77, 0.6861, 0.8076], ["Zr", 0.704, 0.0321, 0.9375], ["O", 0.9268, 0.8655, 0.8295], ["O", 0.7613, 0.3368, 0.6845], ["N", 0.5096, 0.9793, 0.958], ["Zr", 0.867, 0.3773, 0.7844]]}, "definitions": "The barrier for holes is the channel's valence edge less the insulator's, and that for electrons is the insulator's conduction edge less the channel's. By our own rule, the glass's valence edge passes over one filled level for every 20 anions, which in oxides usually puts it 0.2 to 0.7 eV under the highest, and with nitrogen can put it further. Its conduction edge passes over up to as many empty levels that are spread over fewer than ten atoms.", "run_times": ["r²SCAN and HSE06 on the channel's crystal (4 atoms): 11 s on 16 vCPUs (Intel Xeon).", "melt, quench and vibrations of the glass with PET-MAD, 6 runs (100 atoms): 878 to 2,036 s each on 4 vCPUs (AMD EPYC, Intel Xeon).", "r²SCAN relaxation of the glass in the DFT code, 6 runs (100 atoms): 251 to 513 s each on 16 vCPUs (AMD EPYC, Intel Xeon).", "levels of the glass in the DFT code, once with HSE06 and twice with dielectric-dependent PBE0, 6 runs (100 atoms): 338 to 525 s each on 16 vCPUs (AMD EPYC, Intel Xeon).", "melt and quench of the insulator on the channel with PET-MAD, 10 runs (281 atoms): 863 to 5,090 s each on 16 vCPUs (AMD EPYC, Intel Xeon).", "r²SCAN relaxation of the stack in the DFT code, 10 runs (371 atoms): 368 to 1,240 s each on 16 vCPUs (AMD EPYC, Intel Xeon)."]}